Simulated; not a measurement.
{"formula": "Sr2ICl3", "space_group": "Amm2", "property": "electric field gradients and quadrupole couplings", "method": {"name": "r²SCAN+rVV10", "program": "dft", "known_error": "In our tests on 74 crystals, 83 quadrupole couplings of various elements lay typically 10% from the measured ones, and within 25% four times in five, though small ones can be far off."}, "notes": ["The gradients are for atoms at rest. Vzz is the tensor's principal value of largest size. A coupling is the size of eQVzz/h, for the isotope's tabulated quadrupole moment Q (Stone, IAEA, INDC(NDS)-0833, 2021). A site's number counts its element's sites in the structure's order.", "Spin–orbit coupling is left out, which can move the gradients at and beside I. In our tests it moved some heavy elements' by next to nothing, and Bi's in Bi₂Se₃ by over half.", "The remaining notes are on the crystal's structure and ground state.", "The gap of a halide in r²SCAN+rVV10 is typically 25 to 35% too narrow, by our tests.", "With spin–orbit coupling a gap in r²SCAN+rVV10 is usually too narrow, so it needn't be nearer the real one than the gap without."], "structure": {"cell": {"a": 4.571, "b": 9.265, "c": 10.232}, "sites": [["Sr", "2a", 0, 0, 0], ["Sr", "2b", 0.5, 0, 0.4558], ["I", "2a", 0, 0, 0.6822], ["Cl", "2a", 0, 0, 0.2827], ["Cl", "4e", 0.5, 0.1927, 0.99]], "relaxed_in": "r²SCAN+rVV10", "starting_structure": "a calculated one from the Alexandria database"}, "values": {"sites": {"Sr1": {"Vzz_1e21_V_per_m2": -3.67, "asymmetry": 0.44, "isotope": "87Sr", "quadrupole_coupling_size_MHz": 27.0, "highest_NQR_line_MHz": 4.44}, "Sr2": {"Vzz_1e21_V_per_m2": 2.07, "asymmetry": 0.68, "isotope": "87Sr", "quadrupole_coupling_size_MHz": 15.3, "highest_NQR_line_MHz": 2.45}, "I": {"Vzz_1e21_V_per_m2": 12.5, "asymmetry": 0.76, "isotope": "127I", "quadrupole_coupling_size_MHz": 208, "highest_NQR_line_MHz": 57.2}, "Cl1": {"Vzz_1e21_V_per_m2": -3.52, "asymmetry": 0.27, "Vzz_axis": "along b", "isotope": "35Cl", "quadrupole_coupling_size_MHz": 6.96, "highest_NQR_line_MHz": 3.52}, "Cl2": {"Vzz_1e21_V_per_m2": -3.58, "asymmetry": 0.03, "Vzz_axis": "at 83° to its shortest bond (to Sr)", "isotope": "35Cl", "quadrupole_coupling_size_MHz": 7.07, "highest_NQR_line_MHz": 3.53}}}, "ground_state": {"method": "r²SCAN+rVV10", "program": "dft", "energy_above_hull_meV_per_atom": 94, "magnetic_order": "none"}, "notes_on_the_results": {"notes": ["By Löwdin's projections, Cl1's p orbital along the axis of Vzz holds 1.88 electrons, and the two across it 1.82 each on average; Cl2's p orbital along the axis of Vzz holds 1.88 electrons, and the two across it 1.82 each on average. These counts move charge from anions to cations, so they compare only between sites with like neighbours, and to about 0.03 electron. In our tests an imbalance of under 0.2 electron followed the gradient poorly."]}, "run_times": {"this_property": ["r²SCAN+rVV10 single point with electric field gradients (6 atoms, 200 k-points): 20 s on 4 vCPUs (Intel Xeon).", "r²SCAN+rVV10 single point (6 atoms, 200 k-points): 27 s on 4 vCPUs (Intel Xeon).", "Together these used 3.1 vCPU-minutes."]}}